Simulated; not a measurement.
{"formula": "HgCd2S3", "space_group": "Cmc2_1", "property": "point defect", "of": {"defect": "Nd on Hg's site"}, "method": {"name": "r²SCAN+rVV10 supercell at one k-point, searched from several starting structures in PBEsol, corrected for its size, and set against HSE06's band edges, with the 4f electrons of Nd held in the core, as many as Nd³⁺ has", "program": "VASP 6.6.1, with our DFT code for the band edges and the permittivity, and pydefect 0.10.1 for the correction", "known_error": "This sort of defect wasn't checked systematically, but donors' levels deeper than 0.1 eV were 0.4 eV from measured ones on average, and anion vacancies' 0.6 eV; any level at which the 4f shell of Nd gains or loses an electron is missing, and so is any charge that needs one; formation energies were 0.5 eV off for Schottky and Frenkel pairs, nearly all in halides, and a like calculation of neutral oxygen vacancies was 0.8 eV off."}, "notes": ["Charges from +1 to −1 were calculated, in a supercell of 48 atoms whose images lie 9.9 Å apart. There, at one mean-value k-point, away from Γ, VASP relaxed eleven defect structures with PBEsol, and then, with r²SCAN+rVV10, the best at each charge that the defect held. A relaxation stops, often at its first step in the second functional, once it is predicted to gain under 4 meV more in the first or 8 meV in the second, and that gain is counted. One that runs out of steps may have up to 50 meV left. The size correction (after Kumagai and Oba) uses a static permittivity of 11.0 to 12.2 by axis.", "Only the nearest neighbours are listed, so longer bonds may be left out.", "The remaining notes are on the crystal's structure and ground state.", "Without spin–orbit coupling, a narrow gap in r²SCAN+rVV10 of a compound of Sb, Te, Hg or Tl can be too wide as well as too narrow."], "caution": "Some of these results are doubtful; see the notes after them.", "structure": {"cell": {"a": 12.447, "b": 7.189, "c": 6.767}, "sites": [["Hg", "4a", 0, 0.1678, 0], ["Cd", "8b", 0.1669, 0.3331, 0.4997], ["S", "4a", 0, 0.1683, 0.6216], ["S", "8b", 0.1679, 0.3351, 0.125]], "relaxed_in": "r²SCAN+rVV10", "starting_structure": "a calculated one from the Alexandria database"}, "values": {"host_band_gap_eV": 1.61, "stable_charges": [1, 0], "transition_levels": [{"charges": "+1/0", "above_valence_band_eV": 1.6, "below_conduction_band_eV": 0.01, "kind": "shallow donor"}], "formation_energy_with_fermi_level_at_valence_band_top_eV": {"+1": -0.06, "0": 1.53}, "formation_energy_with_fermi_level_in_mid_gap_eV": 0.74, "growth_for_these_energies": {"favours_the_defect": "most", "chemical_potentials_from_elements_at_0_K_eV": {"Nd": -5.32, "Hg": 0.0}, "in_equilibrium_with": ["the phases into which the crystal would decompose, in its place", "elemental Hg", "solid HgS from the Materials Project", "solid Nd₂S₃ from the Materials Project"]}}, "ground_state": {"method": "r²SCAN+rVV10", "program": "our DFT code", "energy_above_hull_meV_per_atom": 17, "magnetic_order": "none"}, "notes_on_the_results": {"notes": ["Aligned by the mean electrostatic potential, HSE06's valence-band top lies 0.36 eV below r²SCAN+rVV10's, and its conduction-band bottom 0.28 eV above r²SCAN+rVV10's, whose gap is 0.98 eV with the supercell's settings. These values leave out spin–orbit coupling, which narrows the ground state's gap by 0.02 eV. Unless it is said below, a deep level stays put while those edges move, so its depth changes by that edge's shift.", "The level (+1/0) is shallow: no deeper state of its electron was found by a search that began in PBEsol, and a hydrogen-like model with a calculated band mass of 0.13 free-electron masses binds it by roughly 0.014 eV.", "At a charge of +1, it has 4 S at 2.69 Å, where Hg had 4 S at 2.56 Å.", "These energies put the crystal 17 meV per atom above its competing phases of other formulas, which is within the functional's error, so it is taken as level with them, which narrows the chemical potentials' range or fixes them.", "The 4f electrons of Nd are held in the core, so any band edge, level or trapping that they would bring is left out. At a charge of −1 the extra electrons spread widely from each of the search's usual starting structures that settled in PBEsol, whose conduction band lies too low. So four distorted starting structures were relaxed again at a k-point where that band lies 0.90 eV higher. The lowest structure that kept those electrons localised was relaxed in r²SCAN+rVV10 at the usual k-point, and kept them there too.", "With the Fermi level at the valence-band top, the formation energy is 3.96 eV at a charge of −1. By these runs that charge is never stable, and in a larger cell the defect may not keep it.", "With the Fermi level less than 0.06 eV above the valence-band top its energy is below zero, so it would form until it had pushed the Fermi level back."]}, "run_times": {"this_property": ["Our DFT code, r²SCAN single point, 2 runs (12 atoms): 9 s (36 k-points) and 24 s (128 k-points) on 4 vCPUs (AMD EPYC).", "Our DFT code, r²SCAN single point with band energies, 2 runs (12 atoms, 36 k-points): 11 s (bands at 4 k-points) and 29 s (bands at 55 k-points) on 4 vCPUs (AMD EPYC).", "Our DFT code, HSE06 single point (12 atoms, 64 k-points): 2.5 min on 16 vCPUs (Intel Xeon).", "Our DFT code, r²SCAN single point with band energies (12 atoms, 64 k-points, bands at 4 k-points): 25 s on 4 vCPUs (Intel Xeon).", "Our DFT code, r²SCAN DFPT Γ-point phonons, permittivity and Born charges with their ground state (12 atoms, 96 k-points, 336-point k-mesh for the density and further k-points of its own for the field's response): 4.8 min on 16 vCPUs (Intel Xeon).", "pydefect, finite-size charge corrections, 11 runs: 2 to 4 s each on 4 vCPUs, summing to 24 s.", "Its runs, timed or not, include those on the perfect crystal, and any on an element, but not those behind its hull of competing phases."]}}